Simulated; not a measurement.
{"series": "A molecule breaks one of a surface atom's bonds (the etchant: F₂; the proton's relay: none; the surface: Si(100)-(2×1), with one H on each dimer atom; the site: 1; the atom's end groups: H; the atom's bonds to the solid: 3; the strain, in %: 2; the kind of bond: one to the solid)", "what_changes": "the bond", "about": "These values are gathered from the members' own records, and the series may have further members that aren't given here. A pair of members is compared in the methods that have both. The methods disagree on it if two put it in opposite orders, each by more than any stated margin, and it's otherwise too close to tell if one is within that margin. Signs are counted likewise. A percentage is null where the mean size is within the margin. Agreement between methods doesn't show that they're right.", "quantities": [{"quantity": "the reaction energy, in eV", "methods_and_checks": ["Plane-wave PAW DFT on slabs in VASP 6.6.1, with no zero-point terms. A learned potential proposed the structures, r²SCAN+rVV10 converged them, and any other method is a single point on those. Where 17 saddles from the same search were set against experiments, mostly for small molecules on silicon and metals, r²SCAN+rVV10's energy from the gas was off by 0.38 eV on average (70% of their mean size), and too low in 16. Against seven measured activation energies of eliminations from silanes, halodisilanes and germanes in the gas, r²SCAN+rVV10 with zero-point terms was off by 0.18 eV on average (8%), and missed our mark on the changes between like reactions (0.28 eV off, or about 100% of their mean size). On those molecules ωB97M-V (7%) and CCSD(T) (5%) met our marks. The highest step of one atom's removal didn't predict the measured activation energies of eight whole etches of Si and SiO₂, and missed our mark. Three of those, all by halogens or their atoms, had a stage for which no path to a stable product was found, and the other five were off by 0.8 eV on average (about 80%). These checks, and any counts of repeated searches, are from calculations in our DFT code, another code. The quickest 26 of 28 steps that were searched afresh in both codes had the same sort of outcome, though in one a search found only a part of the path. Their r²SCAN+rVV10 barriers and other energies differed by a mean 0.018 eV (under 2%), and by at most 0.05 eV but for two reaction energies (0.13 and 0.28 eV), whose searches probably found different products. The other 2 weren't compared. RPBE has no dispersion term, so can put a state that dispersion binds, as it does a large adsorbed molecule, far too high. The methods' agreement is therefore also counted without it."], "members": [{"member": "to *Si (a back bond)", "note": "Its own record lists a doubt. A search for the etchant's first reaction there has a record of its own.", "r²SCAN+rVV10": -7.07, "HSE06-D3(BJ)": -6.86, "rev-vdW-DF2": -6.69, "RPBE": -6.15}, {"member": "to *SiH (a dimer bond)", "note": "Its own record lists a doubt. A search for the etchant's first reaction there has a record of its own. It's to the lowest product found. The first search's product gives -7.92 eV in r²SCAN+rVV10.", "r²SCAN+rVV10": -8.01, "HSE06-D3(BJ)": -7.82, "rev-vdW-DF2": -7.61, "RPBE": -7.07}], "agreement": {"margin": 0.03, "all methods but RPBE": {"on_each_member's_sign": {"agree": 2, "disagree": 0}, "on_each_pair's_order": {"agree": 1, "disagree": 0}}, "all methods": {"on_each_member's_sign": {"agree": 2, "disagree": 0}, "on_each_pair's_order": {"agree": 1, "disagree": 0}}, "HSE06-D3(BJ) against r²SCAN+rVV10": {"on_each_member's_sign": {"agree": 2, "disagree": 0}, "on_each_pair's_order": {"agree": 1, "disagree": 0}, "mean_difference": 0.2, "mean_absolute_difference_as_percent_of_the_mean_size": 2.7, "mean_absolute_difference_in_changes_between_members_as_percent_of_their_mean_size": 2.1}, "rev-vdW-DF2 against r²SCAN+rVV10": {"on_each_member's_sign": {"agree": 2, "disagree": 0}, "on_each_pair's_order": {"agree": 1, "disagree": 0}, "mean_difference": 0.39, "mean_absolute_difference_as_percent_of_the_mean_size": 5.2, "mean_absolute_difference_in_changes_between_members_as_percent_of_their_mean_size": 2.1}, "RPBE against r²SCAN+rVV10": {"on_each_member's_sign": {"agree": 2, "disagree": 0}, "on_each_pair's_order": {"agree": 1, "disagree": 0}, "mean_difference": 0.93, "mean_absolute_difference_as_percent_of_the_mean_size": 12.3, "mean_absolute_difference_in_changes_between_members_as_percent_of_their_mean_size": 2.1}}}]}